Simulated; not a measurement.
{"formula": "LiPuBr4", "space_group": "P2/m", "property": "relaxed structure and formation energy", "method": {"name": "r²SCAN+rVV10", "program": "dft", "known_error": "On compounds of Pa to Cm in our tests, with or without rVV10, it missed over 50 measured formation enthalpies by 0.07 to 0.08 eV per atom and 147 volumes by 2.2% on average."}, "notes": ["A learned potential took the relaxation's first steps, and DFT finished it. No distortion of lower symmetry was looked for, except any that an order of spins or orbitals brings, so the crystal may be unstable against one.", "The values with spin–orbit coupling rest on a further run, with no atom moved and the spins started along c. All the others leave it out. With Pa to Cm we haven't tested the coupling's effect on the formation energy against measurement, and it can differ much between functionals and between programs.", "The hull is built from a list of measured and predicted phases of these elements, in the same method. Most of those were relaxed by a learned potential and then loosely by DFT, which in a few left the potential's cell as it was.", "In our tests the cohesive energies of Th to Cm missed by up to 1 eV per atom.", "The density takes Pu's mass number as 244.", "A label such as Br1 counts that element's sites, in the structure's order.", "The formation energy is relative to bcc Li, distorted δ-Pu (not its usual form, antiferromagnetic in r²SCAN+rVV10, unlike the real metal) and solid Br₂.", "A partly filled 5f shell has several states in r²SCAN, and a calculation can end in one that is up to 0.1 eV per atom above the lowest, with another gap and another ranking of the magnetic orders.", "The moments on plutonium are the spins alone, without the orbital moment, which opposes the spin and is usually as large or larger. The real moments on plutonium, and their order, may be quite different, or they may vanish. With five 5f electrons plutonium's real moment is about 1 μB at most, and with six it is zero, so a larger spin here doesn't mean a larger real moment.", "Plutonium has no stable isotope, so this crystal is radioactive.", "Its gap is called direct or indirect in the zone of the magnetic cell, which is twice as large as the crystal's primitive cell and folds its bands. r²SCAN puts the filled 5f levels of plutonium too high and the empty ones too low, so the real gap may be much wider than r²SCAN's, as it was by 1.5 to 2 eV in our tests of three dioxides.", "With spin–orbit coupling a gap in r²SCAN+rVV10 is usually too narrow, so it needn't be nearer the real one than the gap without.", "r²SCAN+rVV10 can choose the wrong magnetic order, or give one to a crystal that really has none."], "structure": {"cell": {"a": 6.244, "b": 4.226, "c": 6.906, "beta": 92.13}, "sites": [["Li", "1a", 0, 0, 0], ["Pu", "1f", 0, 0.5, 0.5], ["Br", "2m", 0.2568, 0, 0.6785], ["Br", "2n", 0.2403, 0.5, 0.1632]], "relaxed_in": "r²SCAN+rVV10", "before_relaxation": {"source": "a calculated one from the Alexandria database", "space_group": "P2/m", "cell": {"a": 6.946, "b": 4.201, "c": 7.106, "beta": 94.59}, "sites": [["Li", "1a", 0, 0, 0], ["Pu", "1f", 0, 0.5, 0.5], ["Br", "2m", 0.233, 0, 0.6847], ["Br", "2n", 0.2124, 0.5, 0.1767]]}}, "values": {"formation_energy_eV_per_atom": -1.819, "energy_above_hull_meV_per_atom": 51, "cohesive_energy_eV_per_atom": 3.69, "band_gap_eV": 1.06, "gap_is_direct": true, "least_direct_gap_eV": 1.06, "density_g_per_cm3": 5.2, "volume_Å3_per_atom": 30.35, "magnetic_order": "antiferromagnetic", "kind_of_order_is_decided_in_this_method": true, "net_moment_μB_per_formula_unit": 0.0, "formation_energy_with_spin_orbit_eV_per_atom": -1.798, "band_gap_with_spin_orbit_eV": 0.85, "dimensions_of_bonding": 2, "is_polar": false, "nearest_neighbours_Å": {"Li–Br": 2.79, "Pu–Br": 2.81}, "neighbours": {"Li": "6 Br (2 at 2.79 and 4 at 2.80 Å) [LiBr₆ octahedron, angles 82 to 98°]", "Pu": "6 Br (2 at 2.81 and 4 at 2.90 Å) [PuBr₆ octahedron, angles 86 to 94°]", "Br1": "1 Li at 2.79 Å and 2 Pu at 2.90 Å", "Br2": "2 Li at 2.80 Å and 1 Pu at 2.81 Å"}, "lowest_mixture_of_other_formulas": [{"formula": "PuBr3", "space_group": "C2/m", "share_of_atoms": 0.667, "formation_energy_eV_per_atom": -1.936, "structure_is_from": "the Materials Project"}, {"formula": "LiBr", "space_group": "Fm-3m", "share_of_atoms": 0.333, "formation_energy_eV_per_atom": -1.736, "structure_is_from": "the Materials Project"}], "energy_above_that_mixture_meV_per_atom": 51}, "notes_on_the_results": {"notes": ["Through its 6 Br, Li shares edges with 2 Li and 4 Pu. Through its 6 Br, Pu shares edges with 4 Li and 2 Pu.", "The strongest bonds, judged by their lengths, form layers, and the shortest contact between those is Br–Br at 3.91 Å.", "Another structure of this formula, one built by analogy with a form of LiUBr₄, in space group P-31m, lies 34 meV per atom above the crystal."]}, "run_times": {"relaxation_and_ground_state": ["The learned potential PET-OMat, first guess at the structure, which DFT may not use (6 atoms): 8 s on 4 vCPUs (Intel Xeon).", "r²SCAN+rVV10 single point, 13 runs (spin-polarised): from 20 s (6 atoms, 64 k-points, light settings) to 70 s (6 atoms, 100 k-points, light settings) on 4 vCPUs (Intel Xeon), summing to 9.1 min.", "r²SCAN+rVV10 single point, 4 runs (spin-polarised): from 10 s (12 atoms, 50 k-points, light settings) to 39 s (6 atoms, 256 k-points) on 16 vCPUs, summing to 81 s.", "r²SCAN+rVV10 relaxation, 5 runs (spin-polarised): from 16 s (6 atoms, 100 k-points, 2 steps) to 2.5 min (6 atoms, 80 k-points, 16 steps) on 16 vCPUs (Intel Xeon), summing to 5.3 min.", "r²SCAN+rVV10 single point with band energies, 3 runs (12 atoms, spin-polarised): from 21 s (24 k-points, bands at 12 k-points) to 52 s (120 k-points, bands at 67 k-points) on 16 vCPUs (Intel Xeon), summing to 1.9 min.", "r²SCAN+rVV10+SOC single point with band energies, 2 runs (12 atoms, 24 k-points): 2.6 min (bands at 12 k-points) and 7.4 min (with a search for the band edges over many further k-points) on 16 vCPUs (Intel Xeon).", "Together these used 5.6 vCPU-hours."]}}